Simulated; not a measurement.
{"formula": "Nd5Co2O12", "space_group": "P1", "property": "relaxed structure and formation energy", "method": {"name": "r²SCAN+U (U = 2.3 eV on Co)", "program": "our DFT code", "known_error": "On oxides and halides with a U in our tests, it missed measured formation enthalpies by 0.03 eV per atom and volumes by 1% on average. Its competing phases and elements may have used any of our builds. Put on one zero, their energies agreed within 0.13 meV per atom in nine of ten, but about one magnetic run in fifty ended in another state."}, "notes": ["A learned potential took the relaxation's first steps, and DFT finished it. No distortion of lower symmetry was looked for, except any that an order of spins or orbitals brings, so the crystal may be unstable against one.", "The hull is built from a list of measured and predicted phases of these elements, in the same method. Most of those were relaxed by a learned potential and then loosely by DFT, which in a few left the potential's cell as it was.", "The energies of the metals with a U, and of O₂, F₂ and Cl₂, each have a shift that is fitted to measured formation enthalpies.", "A label such as Nd1 counts that element's sites, in the structure's order.", "The formation energy is relative to double hcp Nd, Co's fitted energy and O₂'s fitted energy.", "Nd is calculated as trivalent, with its 4f electrons held in the core, so their moment and levels are left out. Its PAW file is pslibrary's, regenerated with an added f projector that was set by agreement with VASP.", "Holding 4f in the core leaves false steps in formation energy from one lanthanide to the next. In our tests against measurement, and relative to La₂O₃, the sesquioxides in plain r²SCAN are bound too weakly by 0.4 eV for each Pr, 0.25 for Nd and 0.1 for Sm, and too strongly by up to 0.1 for Tb to Er and 0.2 for Tm. Gd's and Lu's, with 4f in the valence, are 0.15 and 0.2 too weak on that scale. The steps are smaller in alloys. The energy above the hull mostly cancels these steps. A frozen 4f shell overstates the lanthanides' contraction. In our r²SCAN tests against measured cells, insulators' volumes were typically 2% too large with Pr or Nd and 1 to 2% too small with Dy to Tm, against 0.5% too large with Y, La or Lu.", "Its gap is called direct or indirect in the zone of the magnetic cell, which is twice as large as the crystal's primitive cell and folds its bands.", "In our tests on oxides, the gap in r²SCAN with a U missed measured ones by 0.5 eV on average, and was about as often too wide as too narrow.", "r²SCAN+U can choose the wrong magnetic order, or give one to a crystal that really has none.", "With a U, an order of the d orbitals can distort a crystal far more than it really does."], "caution": "Some of these results are doubtful; see the notes after them.", "structure": {"cell": {"a": 5.887, "b": 6.93, "c": 7.492, "alpha": 105.44, "beta": 90.06, "gamma": 115.09}, "sites": [["Nd", "1a", 0, 0, 0], ["Nd", "1a", 0, 0.0074, 0.4834], ["Nd", "1a", 0.3074, 0.6187, 0.1481], ["Nd", "1a", 0.6117, 0.2321, 0.8078], ["Nd", "1a", 0.6189, 0.2371, 0.291], ["Co", "1a", 0.0554, 0.6193, 0.646], ["Co", "1a", 0.5413, 0.6195, 0.6451], ["O", "1a", 0.2025, 0.9298, 0.7196], ["O", "1a", 0.2128, 0.9296, 0.2273], ["O", "1a", 0.299, 0.6213, 0.8072], ["O", "1a", 0.3032, 0.6174, 0.4798], ["O", "1a", 0.4039, 0.3128, 0.0675], ["O", "1a", 0.4091, 0.3201, 0.5722], ["O", "1a", 0.7084, 0.9185, 0.7194], ["O", "1a", 0.7097, 0.9247, 0.2238], ["O", "1a", 0.7986, 0.6174, 0.8122], ["O", "1a", 0.8059, 0.6208, 0.482], ["O", "1a", 0.8926, 0.3091, 0.5701], ["O", "1a", 0.9021, 0.3084, 0.0645]], "relaxed_in": "r²SCAN+U (U = 2.3 eV on Co)", "before_relaxation": {"source": "a calculated one from the Alexandria database", "space_group": "C2/m", "cell": {"a": 12.622, "b": 5.905, "c": 7.531, "beta": 107.14}, "sites": [["Nd", "2a", 0, 0, 0], ["Nd", "4i", 0.3066, 0, 0.6622], ["Nd", "4i", 0.3089, 0, 0.1461], ["Co", "4h", 0, 0.2428, 0.5], ["O", "4i", 0.0009, 0, 0.6637], ["O", "4i", 0.4994, 0, 0.6655], ["O", "8j", 0.1537, 0.2495, 0.079], ["O", "8j", 0.1539, 0.2558, 0.5751]]}}, "values": {"formation_energy_eV_per_atom": -2.765, "energy_above_hull_meV_per_atom": 59, "band_gap_eV": 0.72, "gap_is_direct": false, "least_direct_gap_eV": 0.79, "density_g_per_cm3": 6.47, "volume_Å3_per_atom": 13.92, "magnetic_order_without_4f_moments": "antiferromagnetic", "kind_of_order_is_decided_in_this_method": false, "net_moment_without_4f_moments_μB_per_formula_unit": 0.0, "dimensions_of_bonding": 3, "is_polar": true, "nearest_neighbours_Å": {"Co–O": 1.8, "Nd–O": 2.35}, "neighbours": {"Nd1, Nd2, Nd4 and Nd5": "7 O at 2.36 to 2.50 Å", "Nd3": "6 O at 2.35 to 2.56 Å [NdO₆ octahedron, angles 77 to 103°]", "Co1 and Co2": "6 O at 1.80 to 1.98 Å [CoO₆ octahedron, uneven bonds, angles 78 to 100°]", "O1, O6, O7 and O11": "1 Co at 1.80 to 1.86 Å and 3 Nd at 2.36 to 2.50 Å", "O2, O5, O8 and O12": "4 Nd at 2.35 to 2.39 Å", "O3 and O4": "2 Co at 1.86 to 1.92 Å (98 to 100° apart) and 1 Nd at 2.49 to 2.56 Å", "O9 and O10": "2 Co at 1.92 to 1.98 Å (101 to 102° apart) and 2 Nd at 2.40 to 2.42 Å"}, "shortest_distances_of_other_pairs_Å": {"Co–Co": 2.86, "Nd–Co": 3.33, "Nd–Nd": 3.61}, "lowest_mixture_of_other_formulas": [{"formula": "NdCoO3", "space_group": "R-3c", "share_of_atoms": 0.526, "formation_energy_eV_per_atom": -2.507, "structure_is_by_analogy": true}, {"formula": "Nd2O2(O2)", "space_group": "C2/m", "share_of_atoms": 0.474, "formation_energy_eV_per_atom": -3.175, "structure_is_from": "the Materials Project"}], "energy_above_that_mixture_meV_per_atom": 59}, "notes_on_the_results": {"notes": ["The crystal's structure is within 0.1 Å of space group C2.", "The crystal's relaxation began in space group C2/m with 19 atoms in the primitive cell, and didn't keep that symmetry.", "Through their 7 O, Nd1 and Nd5 each share edges with 7 Nd and 2 Co, and corners with 3 Nd. Through their 7 O, Nd2 and Nd4 each share edges with 6 Nd and 2 Co, and corners with 3 Nd and 2 Co. Through its 6 O, Nd3 shares edges with 2 Nd, and corners with 8 Nd (Nd–O–Nd 120 to 124°) and 4 Co. Through its 6 O, each Co shares edges with 4 Nd and 2 Co, and corners with 4 Nd.", "No other structure of this formula was found to lie lower.", "The magnetic order is undecided, since the lowest states are too close to rank with confidence.", "The gap depends on the order: in r²SCAN+U and on the same k-points, another state, with a net moment of 3.0 μB per formula unit, has a gap that is 0.13 eV narrower.", "Occupations of the d shells' natural orbitals, out of 1 for each spin, with U = 2.3 eV on Co: Co1, majority 1.00 × 2, 0.99, 0.55, 0.52 and minority 0.99, 0.98, 0.49, 0.34, 0.21; Co2, majority 1.00 × 2, 0.99, 0.68, 0.66 and minority 0.99, 0.53, 0.44, 0.39, 0.31.", "The electrons with a U may settle in several states, and this is the lowest that a search found in this cell. The orbitals with a U have less symmetry than the starting structure, and the atoms were free to follow."]}, "run_times": {"relaxation_and_ground_state": ["The learned potential PET-OMat, first guess at the structure, which DFT may not use (19 atoms): 11 s on 4 vCPUs (AMD EPYC).", "Our DFT code, r²SCAN+U single point, 2 runs (19 atoms, 36 k-points, spin-polarised): 20 to 98 s each on 4 vCPUs (Intel Xeon).", "Our DFT code, r²SCAN+U single point, 34 runs: from 17 s (19 atoms, 80 k-points, light settings) to 3.4 min (38 atoms, 60 k-points, spin-polarised, light settings) on 16 vCPUs, summing to 40 min.", "Our DFT code, r²SCAN+U search for the lowest filling of the orbitals, 3 runs (19 atoms, spin-polarised, light settings): from 6.5 min (12 k-points) to 8.8 min (15 k-points) on 4 vCPUs (Intel Xeon), summing to 22 min.", "Our DFT code, r²SCAN+U search for the lowest filling of the orbitals (38 atoms, 8 k-points, spin-polarised, light settings): 41 s on 16 vCPUs (Intel Xeon).", "Our DFT code, r²SCAN+U relaxation, 11 runs (spin-polarised): from 59 s (19 atoms, 72 k-points, 6 steps) to 9.3 min (19 atoms, 120 k-points, 14 steps) on 16 vCPUs (Intel Xeon), summing to 37 min.", "Our DFT code, r²SCAN+U single point with band energies, 2 runs (38 atoms, 96 k-points, spin-polarised): 4.5 min (bands at 82 k-points) and 5.1 min (bands at 144 k-points) on 16 vCPUs (Intel Xeon).", "Together these used 25 vCPU-hours."]}}